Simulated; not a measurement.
{"formula": "Mo2C", "space_group": "P-31m", "property": "dilute substitutional solute", "of": {"solute": "Ru"}, "method": {"name": "r²SCAN supercell, relaxed in a fixed cell and corrected for its strain", "program": "dft", "known_error": "In pure non-magnetic metals, plain r²SCAN missed 22 measured heats of solution by 0.13 eV on average and up to 0.5, 32 changes of volume by 0.6 Å³ and up to 3.8, with transition metals' the worst, and 18 bindings with a vacancy by 0.07 eV and up to 0.2, and all three heats at saturation were 0.3 to 0.7 eV too high; no compound was checked."}, "notes": ["One atom of Ru took the place of one of Mo or C in a supercell of 72 atoms that repeats every 9.5 Å, and the atoms were relaxed in the fixed cell. Each of three unlike sites was calculated.", "An element's sites are numbered in the order in which the structure lists them."], "caution": "Some of these results are doubtful; see the notes after them.", "values": {"replaces": "Mo", "heat_of_solution_from_its_element_eV": 0.72, "chemical_potential_of_the_replaced_atom_for_that_heat_from_its_element_eV": -0.02, "heat_of_solution_at_saturation_eV": 0.78, "change_of_volume_Å3_per_solute_atom": -1.1}, "structure": {"cell": {"a": 5.214, "c": 4.756}, "sites": [["Mo", "6k", 0.3333, 0, 0.2485], ["C", "1a", 0, 0, 0], ["C", "2d", "1/3", "2/3", 0.5]], "relaxed_in": "r²SCAN", "starting_structure": "a calculated one from the Open Quantum Materials Database"}, "ground_state": {"method": "r²SCAN", "program": "dft", "energy_above_hull_meV_per_atom": 19, "magnetic_order": "none"}, "notes_on_the_results": {"notes": ["Its heat of solution on Mo is 0.72 eV, counted from hcp Ru (space group P6_3/mmc). That is for the growth of the host that favours the solute most, with a chemical potential, counted from the element at 0 K, of −0.02 eV for Mo, in equilibrium with solid MoC from the Materials Project. The heat would be 3.68 eV on C1 and 4.70 eV on C2, in the growth that favours each. So those differences needn't be site preferences. The Ru prefers the site of Mo to that of C1 by 3.01 eV where the host is grown poorest in Mo, and the site of Mo to that of C1 by 2.95 eV where it is poorest in C. At saturation the heat on Mo is 0.78 eV, with chemical potentials, counted from the elements at 0 K, of −0.06 eV for Ru and −0.02 eV for Mo, in equilibrium with solid MoC from the Materials Project and solid MoRu₃ from the Materials Project. The higher the heat at saturation, the less dissolves.", "With the Ru on Mo, relaxing moves the nearest atoms: 3 C by 0.02 Å inwards. The Ru ends 0.10 Å off the site, and as nearest neighbours has 3 C at 2.04 to 2.09 Å. By the cell's stress and the host's bulk modulus, each atom of Ru would shrink the crystal by 1.1 Å³, or 9% of a mean atom's volume. The Ru has next to no moment.", "On C1 the Ru would change the volume by +11.8 Å³, ends 1.10 Å off the site, and has 3 Mo at 2.29 Å. On C2 it would change the volume by +14.1 Å³, ends 0.98 Å off the site, and has 5 Mo at 2.28 to 2.73 Å and 1 C at 2.40 Å.", "No site between the atoms was calculated. Each cell was relaxed again after the Ru had been pushed 0.3 Å off its place, so that no symmetry could hold it. That lowered the cell's energy by 1.92 eV for the lone Ru on C1 and 0.89 eV for the lone Ru on C2, and the results above are for those forms. A lower form may still have been missed. Zero-point motion and the entropy of vibrations are left out.", "The remaining notes are on the crystal's structure and ground state.", "The crystal lies 19 meV per atom above another structure of this formula, one from the Materials Project in space group Pbcn."]}, "run_times": {"this_property": ["Choice of a supercell: 2 s on 16 vCPUs (AMD EPYC).", "r²SCAN single point, 2 runs (9 atoms, 1,536 k-points): 3 s each on one H100 GPU.", "r²SCAN single point, 11 runs: from 9 s (9 atoms, 1,536 k-points) to 7.8 min (72 atoms, 192 k-points) on 16 vCPUs, summing to 34 min.", "r²SCAN relaxation in a fixed cell, 11 runs (72 atoms, 3×3×3 k-mesh): from 37 s (5 steps) to 4.2 min (10 steps) on 16 vCPUs (AMD EPYC), summing to 22 min.", "Together these used 15 vCPU-hours and 5 s of an H100.", "Its runs, timed or not, include those on the perfect crystal, but not any shared ones behind its elements' energies and its competing phases."]}}